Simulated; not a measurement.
{"formula": "Cs4CaMg3F12", "space_group": "R-3m", "property": "lattice thermal conductivity", "of": {"temperature_K": 600}, "method": {"name": "the phonons' Boltzmann equation with three-phonon, four-phonon and isotope scattering, and wave-like tunnelling between branches, on forces from r²SCAN", "program": "The DFT code, phono3py 4.13 and FourPhonon 1.3, with our own scripts for the force constants", "known_error": "In our test of r²SCAN near 300 K on 7 crystals with such strongly damped phonons, it was typically a factor of 1.4 from the measured value, and mostly too low."}, "notes": ["The conductivity is a mean over directions, for the perfect lattice as it is at 0 K, whether or not that survives to this temperature.", "The force constants were fitted to the forces in 70 randomly displaced supercells, with Born charges found by perturbation theory with r²SCAN.", "The strongest bonds set the cubic forces' share, which says little of a loosely held atom.", "The carriers' medians are weighted by the heat that each mode carries, and that of the free path needn't be the product of the other two. These medians follow whichever modes still carry the heat, so more scattering can raise them.", "Branches are counted from the lowest at each wavevector.", "The phonons' mesh has 441 wavevectors, and a listed mode's share of the heat is that of all its equivalent wavevectors together. The modes nearest Γ also stand for the longer waves that the mesh misses, so their shares, and those of the lowest frequencies, depend on the mesh. The four-phonon rates are sampled at random, so the lifetime and share of a mode that is scattered mostly that way can be far off.", "Tunnelling between branches is in the conductivity, and is left out of the shares of the heat and of the medians.", "An element's sites are numbered in the order in which the structure lists them.", "Wavevectors q are in the reciprocal axes of the conventional cell.", "The remaining notes are on the crystal's structure and ground state.", "The gap of a halide in r²SCAN is typically 25 to 35% too narrow, by our tests."], "caution": "Some of these results are doubtful; see the notes after them.", "values": {"conductivity_W_per_m_K": 1.1, "conductivity_by_axis_W_per_m_K": {"a": 0.96, "b": 0.96, "c": 1.5}, "isotopically_pure_conductivity_W_per_m_K": 1.1, "conductivity_in_100_nm_grains_W_per_m_K": 1.0, "conductivity_by_axis_within_one_100_nm_grain_W_per_m_K": {"a": 0.87, "b": 0.87, "c": 1.3}, "frequency_below_which_heat_is_carried_in_100_nm_grains_cm-1": {"50%": 41, "90%": 241}, "percent_of_heat_by_the_lowest_three_branches_in_100_nm_grains": 63, "lattice_thermal_diffusivity_mm2_per_s": 0.47, "isochoric_heat_capacity_MJ_per_m3_K": 2.39, "heat_carriers": {"median_free_path_nm": 11, "median_speed_km_per_s": 2.2, "median_lifetime_ps": 4.7, "percent_of_heat_capacity_that_carries_half_the_heat": 0.47}, "frequency_below_which_heat_is_carried_cm-1": {"50%": 40, "90%": 224}, "percent_of_heat_by_frequency_cm-1": {"0 to 50": 66, "50 to 100": 12, "100 to 150": 4, "150 to 200": 6, "200 to 250": 5, "250 to 300": 2, "300 to 350": 3, "over 350": 3}, "percent_of_heat_by_branch": {"1": 21, "2": 24, "3": 23, "4": 2, "5": 2, "6": 1, "7 to 60": 28}, "modes_that_carry_the_most_heat": [{"branch": 3, "at": "q = (0, 0, 1/3)", "equivalent_wavevectors": 2, "frequency_cm-1": 18, "speed_km_per_s": 4.7, "lifetime_ps": 43, "percent_of_heat": 5.8}, {"branch": 3, "at": "q = (1/7, 0, 0)", "equivalent_wavevectors": 6, "frequency_cm-1": 37, "speed_km_per_s": 3.9, "lifetime_ps": 6.2, "percent_of_heat": 4.8}, {"branch": 3, "at": "q = (1/7, 0, 1/3)", "equivalent_wavevectors": 6, "frequency_cm-1": 40, "speed_km_per_s": 3.8, "lifetime_ps": 5.9, "percent_of_heat": 3.7}, {"branch": 2, "at": "q = (1/7, 0, 0)", "equivalent_wavevectors": 6, "frequency_cm-1": 21, "speed_km_per_s": 2.3, "lifetime_ps": 13, "percent_of_heat": 3.6}, {"branch": 3, "at": "q = (0, 1/7, 1/3)", "equivalent_wavevectors": 6, "frequency_cm-1": 40, "speed_km_per_s": 3.7, "lifetime_ps": 5.4, "percent_of_heat": 3.4}, {"branch": 2, "at": "q = (0, 1/7, 1/3)", "equivalent_wavevectors": 6, "frequency_cm-1": 23, "speed_km_per_s": 2.4, "lifetime_ps": 13, "percent_of_heat": 3.4}, {"branch": 1, "at": "q = (1/7, 0, 0)", "equivalent_wavevectors": 6, "frequency_cm-1": 21, "speed_km_per_s": 2.3, "lifetime_ps": 11, "percent_of_heat": 3.1}, {"branch": 2, "at": "q = (1/7, 0, 1/3)", "equivalent_wavevectors": 6, "frequency_cm-1": 24, "speed_km_per_s": 2.4, "lifetime_ps": 12, "percent_of_heat": 3.0}], "heat_capacity_weighted_anharmonic_linewidth_percent_of_frequency": 8.0, "cubic_forces_at_classical_thermal_displacements_percent_of_harmonic": 30, "four_phonon_percent_of_heat_carrying_phonons_scattering": 17, "tunnelling_percent_of_conductivity": 39}, "structure": {"cell": {"a": 6.236, "c": 29.892}, "sites": [["Cs", "6c", 0, 0, 0.1313], ["Cs", "6c", 0, 0, 0.2835], ["Ca", "3a", 0, 0, 0], ["Mg", "3b", 0, 0, 0.5], ["Mg", "6c", 0, 0, 0.409], ["F", "18h", 0.1383, 0.8617, 0.4565], ["F", "18h", 0.1573, 0.8427, 0.6246]], "relaxed_in": "r²SCAN", "starting_structure": "a measured one from the Crystallography Open Database"}, "ground_state": {"method": "r²SCAN", "program": "dft", "energy_above_hull_meV_per_atom": 0, "magnetic_order": "none"}, "notes_on_the_results": {"notes": ["The conductivity would be 14% higher without four-phonon scattering, and unchanged in the relaxation-time approximation.", "Our own correction for the longest sound waves, which phono3py's mesh samples poorly, gives 7% of the conductivity.", "The grains' walls are taken to scatter every phonon. The conductivity in grains includes 0.44 W/(m K) of tunnelling, which was calculated again with the walls' scattering added to the modes' widths. The values by axis within one grain include tunnelling.", "Tunnelling isn't calculated again for the mean values without four-phonon scattering and with one isotope of each element, but is held at 0.44 W/(m K).", "By the fitted force constants, the lowest optical mode at Γ is 63 cm⁻¹, moving the atoms mostly perpendicular to c, with 87% of its kinetic energy on Cs (55% on Cs1 and 32% on Cs2); and the lowest mode of the waves that double the cell, at q = (0, 0, 3/2), is 36 cm⁻¹, moving the atoms mostly perpendicular to c, with 60% of its kinetic energy on Cs (53% on Cs2) and 26% on F (22% on F2). Under 40 cm⁻¹ the fit can be off by tens of cm⁻¹, and can hide a weak instability. A mode can be low because its atoms are heavy, so these shares needn't show which atom is held most loosely.", "At 600 K its phonons are strongly damped. Heat then also shifts their frequencies, which is left out, and can change the value by a third or more.", "A separate calculation of its harmonic spectrum, by frozen waves, found no imaginary mode at its own wavevectors."]}, "run_times": {"this_property": ["Drawing of randomly displaced supercells: 2 s on 4 vCPUs (AMD EPYC).", "r²SCAN single point, 64 runs: from 8 s (100 atoms, 2 k-points) to 21 s (100 atoms, 6 k-points) on 16 vCPUs (AMD EPYC), summing to 13 min.", "r²SCAN single point, 10 runs: from 11 s (60 atoms, 2 k-points) to 21 s (60 atoms, 4 k-points) on 4 vCPUs (AMD EPYC), summing to 3.0 min.", "r²SCAN DFPT permittivity and Born charges with their ground state (20 atoms, 32 k-points, further k-points of its own for the field's response): 14 s on 16 vCPUs (AMD EPYC).", "phono3py and FourPhonon, phonon Boltzmann transport with three-phonon scattering and randomly sampled four-phonon processes, after a fit of force constants to given forces (20 atoms, 441 three-phonon q-points): 6.4 min on 16 vCPUs (AMD EPYC).", "Together these used 5.4 vCPU-hours."]}}